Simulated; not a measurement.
{"formula": "CaCl2·6H2O", "space_group": "P321", "property": "lattice thermal conductivity", "of": {"temperature_K": 300}, "method": {"name": "the phonons' Boltzmann equation with three-phonon, four-phonon and isotope scattering, and wave-like tunnelling between branches, on forces from r²SCAN+rVV10", "program": "The DFT code, phono3py 4.13 and FourPhonon 1.3, with our own scripts for the force constants", "known_error": "In our tests near 300 K, some in PBEsol, crystals that were too anharmonic for this method or had imaginary modes came out at 0.3 to 4 times the measured value."}, "notes": ["An element's sites are numbered in the order in which the structure lists them.", "Wavevectors q are in the reciprocal axes of the conventional cell.", "The remaining notes are on the crystal's structure and ground state.", "The gap in r²SCAN+rVV10 is typically 20 to 30% too narrow, by our tests."], "caution": "Some of these results are doubtful; see the notes after them.", "structure": {"cell": {"a": 7.796, "c": 3.835}, "sites": [["Ca", "1a", 0, 0, 0], ["O", "3e", 0.3126, 0, 0], ["O", "3f", 0.7867, 0, 0.5], ["H", "6g", 0.0997, 0.4374, 0.8975], ["H", "6g", 0.1137, 0.7674, 0.4731], ["Cl", "2d", "1/3", "2/3", 0.5659]], "relaxed_in": "r²SCAN+rVV10", "starting_structure": "a measured one from the Crystallography Open Database"}, "values": {"conductivity_W_per_m_K": null}, "ground_state": {"method": "r²SCAN+rVV10", "program": "dft", "energy_above_hull_meV_per_atom": 0, "magnetic_order": "none"}, "notes_on_the_results": {"notes": ["The conductivity isn't settled, since the calculation gives its phonons a mean width of 44.8% of their frequencies, counting none as over 100%, which is too wide for the method, whose limit is 8%. That width may be the method's error, since the crystal has stiff bonds, with phonons up to 3655 cm⁻¹, and where such bonds swing, as in a molecular ion, this method can overstate four-phonon scattering. Without four-phonon scattering, whose calculated rates are unsure once they are so high, the mean width would be 5.8%. The fitted force constants give no imaginary phonon.", "Much of the heat would pass by tunnelling between modes, which this method overestimates in a crystal of weakly bound layers, chains or molecules. The solution itself came to 1.64 W/(m K), as a mean over directions. That and the figures below may be far off, and count as no values. In our tests, crystals that were too anharmonic mostly came out at 0.4 to 0.9 times their measured conductivities, but CuI at 4 times. The force constants were fitted to the forces in 68 randomly displaced supercells, with Born charges found by perturbation theory with r²SCAN.", "By direction, the solution came to 1.92 W/(m K) in the plane of a and b, and 1.09 along c. The lowest isn't settled, since much of it is tunnelling between modes, which this method overestimates across weakly bound layers or chains. The middle principal value, 1.92, may be too high, since 82% of it is tunnelling between modes, which this method overestimates across weakly bound chains or molecules.", "The heat capacity is 2.41 MJ/(m³ K). In displacements as large as classical thermal motion's, the cubic forces are 20% of the harmonic ones. The strongest bonds set that figure, which says little of a loosely held atom. Over all the modes, most of which carry little heat, the phonons' widths are on average 44.8% of their frequencies, and would be 5.8% without four-phonon scattering. Four-phonon collisions make 58% of the scattering of those that carry the heat.", "Half of the heat is carried by phonons below 50 cm⁻¹, and nine tenths below 93, in a spectrum that reaches 3655 and whose widest gap runs from 1657 to 3503. Half is carried by free paths of over 6.8 nm, in modes that hold 0.37% of the heat capacity. Half is carried by phonons that are faster than 2.6 km/s, and half by those that live longer than 2.3 ps. These medians follow whichever modes still carry the heat, so more scattering can raise them.", "By frequency, 38% of the heat is carried below 40 cm⁻¹, and from there, in steps of 20 cm⁻¹, the shares are 34, 15, 4, 2, 1 and 1%, with 5% above 160. By branch, counted from the lowest at each wavevector, the first 6 carry 23, 30, 36, 1, 1 and 1%, and the other 57 together 8%.", "These are the 8 modes with the largest shares of the heat on this mesh of 275 wavevectors, each with its number of equivalent wavevectors, its frequency, speed and lifetime, and their joint share: branch 3 at q = (1/5, 0, 0), ×6, 50 cm⁻¹, 4.7 km/s, 3.1 ps, 16.3%; branch 2 at q = (1/5, 0, 0), ×6, 27 cm⁻¹, 2.6 km/s, 5.4 ps, 8.3%; branch 3 at q = (1/5, 0, 1/11), ×6, 60 cm⁻¹, 4.2 km/s, 1.9 ps, 6.5%; branch 3 at q = (0, 0, 1/11), ×2, 36 cm⁻¹, 4.4 km/s, 5.1 ps, 6.4%; branch 1 at q = (1/5, 0, 0), ×6, 23 cm⁻¹, 2.2 km/s, 4.5 ps, 5.1%; branch 2 at q = (0, 1/5, 1/11), ×6, 35 cm⁻¹, 2.7 km/s, 2.5 ps, 3.4%; branch 2 at q = (1/5, 0, 1/11), ×6, 34 cm⁻¹, 2.8 km/s, 2.2 ps, 3.4%; branch 1 at q = (0, 1/5, 1/11), ×6, 30 cm⁻¹, 2.3 km/s, 3.0 ps, 3.2%. The modes nearest Γ also stand for the longer waves that the mesh misses, so their shares, and those of the lowest frequencies, depend on the mesh. The four-phonon rates are sampled at random, so the lifetime and share of a mode that is scattered mostly that way can be far off.", "It would be 46% higher without four-phonon scattering, the same with one isotope of each element, and the same by relaxation times, which treat every collision as resisting the flow. Tunnelling between modes gives 78% of it, or 1.3 W/(m K), which is left out of the shares of the heat above. Our own correction for the longest sound waves, which phono3py's mesh samples poorly, gives 6% of the conductivity. In grains of 100 nm, whose walls scatter every phonon, it is 1.61 W/(m K), or 98% as much. Of the heat in those grains, tunnelling aside, half is carried below 50 cm⁻¹ and nine tenths below 101, and the lowest three branches carry 87%. Tunnelling isn't calculated again for the mean values without four-phonon scattering, with one isotope of each element and in grains, but is held at 1.3 W/(m K).", "By the fitted force constants, the lowest optical mode at Γ is 93 cm⁻¹, moving the atoms mostly along c, with 55% of its kinetic energy on Cl, 25% on O (17% on O2) and 17% on Ca; and the lowest mode of the waves that double the cell, at M, is 44 cm⁻¹, moving the atoms mostly perpendicular to c, with 44% of its kinetic energy on O (25% on O2 and 19% on O1), 27% on Ca and 23% on Cl.", "At 300 K its phonons are strongly damped. Heat then also shifts their frequencies, which is left out, and can change the value by a third or more. The widths and the four-phonon share may be too high, and the conductivity too low, since the crystal has stiff bonds, with phonons up to 3655 cm⁻¹, and where such bonds swing, as in a molecular ion, this method can overstate four-phonon scattering. Hydrogen's zero-point motion is large, and its effect on the force constants is left out. In our test, r²SCAN gave LiH 1.5 times its measured conductivity, and NaH 3 times a pressed pellet's.", "A separate calculation of its harmonic spectrum, by frozen waves, found no imaginary mode at its own wavevectors."]}, "run_times": {"this_property": ["Drawing of randomly displaced supercells: 2 s on 4 vCPUs (Intel Xeon).", "r²SCAN+rVV10 single point, 72 runs: from 4 s (63 atoms, 2×2×2 k-mesh) to 14 s (84 atoms, 2×2×2 k-mesh) on 16 vCPUs (AMD EPYC), summing to 11 min.", "r²SCAN DFPT permittivity and Born charges with their ground state (21 atoms, 45 k-points, further k-points of its own for the field's response): 8 s on 16 vCPUs (AMD EPYC).", "phono3py and FourPhonon, phonon Boltzmann transport with three-phonon scattering and randomly sampled four-phonon processes, after a fit of force constants to given forces (21 atoms, 275 three-phonon q-points): 3.2 min on 16 vCPUs (Intel Xeon).", "Together these used 3.7 vCPU-hours."]}}